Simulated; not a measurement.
{"material": "amorphous Zr₀.₇Si₀.₃O₁.₇₁N₀.₁₉ on GaN", "family": "amorphous insulators on GaN and silicon carbide", "design": {"channel": "GaN", "host": "Zr", "guest": "Si", "share": 0.3, "nitrogen": 0.1}, "what": "one periodic stack of amorphous Zr₀.₇Si₀.₃O₁.₇₁N₀.₁₉ and GaN(0001), with two interfaces", "formula": "Ga120Zr26H18N128O71Si11", "method": "Quenched from the melt with the learned potential PET-MAD, and partly relaxed in r²SCAN with the channel's inner planes held. The barriers use this stack's line-up, HSE06 edges for the channel, and dielectric-dependent PBE0 edges for the vibrating glass. The channel is two mirrored halves, whose backs are capped with hydrogen and face each other across a gap.", "check_against_measurements": {"summary": "Barriers for holes were compared with 18 photoemission values from three groups, mostly of simple oxides on GaN. A change of insulator within one group's values was 0.63 eV off, against 1.03 eV for predicting no change, but among the metal oxides alone it was hardly better than predicting no change. Barriers for electrons failed the same check (1.6 eV off, no better than no change), and oxynitrides, the interface's own dipole and the other properties are unchecked.", "properties": {"barrier for holes": {"bar": "missed, with an error in a change of 0.63 eV, where 0.5 was allowed and predicting no change gives 1.03", "least_change_taken_as_resolved": "0.65 eV"}}, "failed": {"barrier for electrons": "an error in a change of 1.63 eV, against a bar of 0.50 and 1.60 for predicting no change"}}, "known_limit": "Against 12 measured cases on GaN and SiC, ten of this method's conduction edges were within about 0.8 eV, as often high as low. MgO's was about 3 eV too low, and that of an oxide of Al and Ti 1.5 eV too high. So a change in the barrier for electrons between insulators was no better than predicting none.", "caveats": ["By our own rule, a cell is partly crystallised if its cations' strongest Bragg peak is over half a perfect crystal's. Glassy ones have 0.15 to 0.4 of it, and some lie between.", "The hybrid's gaps of these glasses can miss those of real films by about 2 eV either way. Silica's is 9.9 eV against a measured 8.9 (Afanas'ev and Stesmans, 2000), and MgO's barriers on GaN are 2.3 eV for holes and 0.1 for electrons, against a measured 1.2 and 2.8 (Supardan and colleagues, 2019)."], "against_photoemission": "This very pair wasn't compared. In the check's ZrO₂ on GaN, the insulator's conduction edge over the channel's valence edge is 0.32 eV below one group's measured value, and the barrier for holes is 0.75 eV above one group's measured value. Nitrogen moves the valence edge, and this design may miss by another amount.", "quench_ps": 13.8, "partly_crystallised": false, "strongest_bragg_peak_of_the_cations": 0.221, "barriers_ev": {"electrons": 1.726, "holes": 0.8}, "r2scan_gap_at_one_k_point_ev": 2.308, "largest_force_left_ev_angstrom": 0.089, "structure_from_learned_potential": {"lattice_angstrom": [[9.567, 5.524, 0.0], [-9.567, 5.524, 0.0], [0.0, 0.0, 46.761]], "sites_fractional": [["Ga", 0.0093, 0.5021, 0.6003], ["Ga", 0.1707, 0.8315, 0.5984], ["Ga", 0.0037, 0.9969, 0.5996], ["Ga", 0.1677, 0.3284, 0.6022], ["Ga", 0.3389, 0.6699, 0.6028], ["Ga", 0.3385, 0.1674, 0.5978], ["Ga", 0.5027, 0.5017, 0.6014], ["Ga", 0.6725, 0.8359, 0.5972], ["Ga", 0.5019, 0.9985, 0.5965], ["Ga", 0.6672, 0.3286, 0.5983], ["Ga", 0.8349, 0.6609, 0.6009], ["Ga", 0.8341, 0.1664, 0.5996], ["N", 0.1747, 0.6665, 0.5851], ["N", 0.3367, 0.0018, 0.585], ["N", 0.1703, 0.167, 0.5863], ["N", 0.3335, 0.498, 0.5892], ["N", 0.5015, 0.8315, 0.5848], ["N", 0.5018, 0.3362, 0.5856], ["N", 0.6698, 0.6654, 0.5865], ["N", 0.8415, 0.0037, 0.5858], ["N", 0.6673, 0.165, 0.5848], ["N", 0.8377, 0.4956, 0.5867], ["N", 0.9991, 0.8278, 0.5867], ["N", 0.006, 0.3325, 0.5872], ["Ga", 0.1683, 0.6664, 0.5444], ["Ga", 0.3335, 0.0001, 0.5437], ["Ga", 0.1669, 0.1674, 0.5445], ["Ga", 0.3331, 0.5, 0.5458], ["Ga", 0.4989, 0.832, 0.5439], ["Ga", 0.5001, 0.3342, 0.5442], ["Ga", 0.667, 0.6658, 0.5446], ["Ga", 0.8348, 0.0012, 0.5442], ["Ga", 0.667, 0.1668, 0.5436], ["Ga", 0.8346, 0.4998, 0.5448], ["Ga", 0.9994, 0.8322, 0.5447], ["Ga", 0.0015, 0.3337, 0.5451], ["N", 0.0, 0.5, 0.5308], ["N", 0.1667, 0.8333, 0.5308], ["N", 0.0, 0.0, 0.5308], ["N", 0.1667, 0.3333, 0.5308], ["N", 0.3333, 0.6667, 0.5308], ["N", 0.3333, 0.1667, 0.5308], ["N", 0.5, 0.5, 0.5308], ["N", 0.6667, 0.8333, 0.5308], ["N", 0.5, 0.0, 0.5308], ["N", 0.6667, 0.3333, 0.5308], ["N", 0.8333, 0.6667, 0.5308], ["N", 0.8333, 0.1667, 0.5308], ["Ga", 0.0, 0.5, 0.4889], ["Ga", 0.1667, 0.8333, 0.4889], ["Ga", 0.0, 0.0, 0.4889], ["Ga", 0.1667, 0.3333, 0.4889], ["Ga", 0.3333, 0.6667, 0.4889], ["Ga", 0.3333, 0.1667, 0.4889], ["Ga", 0.5, 0.5, 0.4889], ["Ga", 0.6667, 0.8333, 0.4889], ["Ga", 0.5, 0.0, 0.4889], ["Ga", 0.6667, 0.3333, 0.4889], ["Ga", 0.8333, 0.6667, 0.4889], ["Ga", 0.8333, 0.1667, 0.4889], ["N", 0.1667, 0.6667, 0.4752], ["N", 0.3333, 1.0, 0.4752], ["N", 0.1667, 0.1667, 0.4752], ["N", 0.3333, 0.5, 0.4752], ["N", 0.5, 0.8333, 0.4752], ["N", 0.5, 0.3333, 0.4752], ["N", 0.6667, 0.6667, 0.4752], ["N", 0.8333, 1.0, 0.4752], ["N", 0.6667, 0.1667, 0.4752], ["N", 0.8333, 0.5, 0.4752], ["N", 0.0, 0.8333, 0.4752], ["N", 1.0, 0.3333, 0.4752], ["Ga", 0.1667, 0.6667, 0.4334], ["Ga", 0.3333, 1.0, 0.4334], ["Ga", 0.1667, 0.1667, 0.4334], ["Ga", 0.3333, 0.5, 0.4334], ["Ga", 0.5, 0.8333, 0.4334], ["Ga", 0.5, 0.3333, 0.4334], ["Ga", 0.6667, 0.6667, 0.4334], ["Ga", 0.8333, 1.0, 0.4334], ["Ga", 0.6667, 0.1667, 0.4334], ["Ga", 0.8333, 0.5, 0.4334], ["Ga", 0.0, 0.8333, 0.4334], ["Ga", 1.0, 0.3333, 0.4334], ["N", 0.0, 0.5, 0.4197], ["N", 0.1667, 0.8333, 0.4197], ["N", 0.0, 0.0, 0.4197], ["N", 0.1667, 0.3333, 0.4197], ["N", 0.3333, 0.6667, 0.4197], ["N", 0.3333, 0.1667, 0.4197], ["N", 0.5, 0.5, 0.4197], ["N", 0.6667, 0.8333, 0.4197], ["N", 0.5, 0.0, 0.4197], ["N", 0.6667, 0.3333, 0.4197], ["N", 0.8333, 0.6667, 0.4197], ["N", 0.8333, 0.1667, 0.4197], ["Ga", 0.0, 0.5, 0.3779], ["Ga", 0.1667, 0.8333, 0.3779], ["Ga", 0.0, 0.0, 0.3779], ["Ga", 0.1667, 0.3333, 0.3779], ["Ga", 0.3333, 0.6667, 0.3779], ["Ga", 0.3333, 0.1667, 0.3779], ["Ga", 0.5, 0.5, 0.3779], ["Ga", 0.6667, 0.8333, 0.3779], ["Ga", 0.5, 0.0, 0.3779], ["Ga", 0.6667, 0.3333, 0.3779], ["Ga", 0.8333, 0.6667, 0.3779], ["Ga", 0.8333, 0.1667, 0.3779], ["N", 0.1667, 0.6667, 0.3642], ["N", 0.3333, 1.0, 0.3642], ["N", 0.1667, 0.1667, 0.3642], ["N", 0.3333, 0.5, 0.3642], ["N", 0.5, 0.8333, 0.3642], ["N", 0.5, 0.3333, 0.3642], ["N", 0.6667, 0.6667, 0.3642], ["N", 0.8333, 1.0, 0.3642], ["N", 0.6667, 0.1667, 0.3642], ["N", 0.8333, 0.5, 0.3642], ["N", 0.0, 0.8333, 0.3642], ["N", 1.0, 0.3333, 0.3642], ["H", 0.3333, 1.0, 0.3424], ["H", 0.1667, 0.1667, 0.3424], ["H", 0.3333, 0.5, 0.3424], ["H", 0.5, 0.8333, 0.3424], ["H", 0.6667, 0.6667, 0.3424], ["H", 0.6667, 0.1667, 0.3424], ["H", 0.8333, 0.5, 0.3424], ["H", 0.0, 0.8333, 0.3424], ["H", 1.0, 0.3333, 0.3424], ["Ga", 0.9983, 0.4969, 0.0006], ["Ga", 0.1647, 0.8268, 0.0004], ["Ga", 0.9986, 0.9993, 0.9972], ["Ga", 0.1599, 0.3274, 0.0007], ["Ga", 0.3316, 0.6631, 0.0007], ["Ga", 0.3243, 0.1571, 0.9978], ["Ga", 0.4985, 0.5001, 0.0064], ["Ga", 0.6717, 0.8446, 0.9949], ["Ga", 0.4944, 0.9982, 0.0001], ["Ga", 0.6668, 0.3346, 0.0016], ["Ga", 0.8354, 0.6689, 0.9997], ["Ga", 0.8282, 0.1682, 0.001], ["N", 0.1649, 0.662, 0.0149], ["N", 0.3288, 0.9962, 0.0143], ["N", 0.1638, 0.162, 0.0132], ["N", 0.3298, 0.4943, 0.0146], ["N", 0.502, 0.8329, 0.0119], ["N", 0.4948, 0.3291, 0.0122], ["N", 0.6663, 0.6719, 0.0113], ["N", 0.8338, 0.0023, 0.0129], ["N", 0.66, 0.1659, 0.0146], ["N", 0.8307, 0.5008, 0.0147], ["N", 0.9999, 0.8338, 0.013], ["N", 0.996, 0.3318, 0.0152], ["Ga", 0.1661, 0.6662, 0.0559], ["Ga", 0.3328, 0.9994, 0.0554], ["Ga", 0.1659, 0.1651, 0.0548], ["Ga", 0.331, 0.499, 0.0564], ["Ga", 0.5013, 0.8337, 0.0545], ["Ga", 0.4987, 0.3305, 0.0557], ["Ga", 0.6688, 0.6701, 0.0552], ["Ga", 0.834, 0.0003, 0.0546], ["Ga", 0.666, 0.1662, 0.0559], ["Ga", 0.8338, 0.5004, 0.0558], ["Ga", 0.0009, 0.8344, 0.0549], ["Ga", 0.9993, 0.3332, 0.056], ["N", 0.0, 0.5, 0.0692], ["N", 0.1667, 0.8333, 0.0692], ["N", 0.0, 0.0, 0.0692], ["N", 0.1667, 0.3333, 0.0692], ["N", 0.3333, 0.6667, 0.0692], ["N", 0.3333, 0.1667, 0.0692], ["N", 0.5, 0.5, 0.0692], ["N", 0.6667, 0.8333, 0.0692], ["N", 0.5, 0.0, 0.0692], ["N", 0.6667, 0.3333, 0.0692], ["N", 0.8333, 0.6667, 0.0692], ["N", 0.8333, 0.1667, 0.0692], ["Ga", 0.0, 0.5, 0.1111], ["Ga", 0.1667, 0.8333, 0.1111], ["Ga", 0.0, 0.0, 0.1111], ["Ga", 0.1667, 0.3333, 0.1111], ["Ga", 0.3333, 0.6667, 0.1111], ["Ga", 0.3333, 0.1667, 0.1111], ["Ga", 0.5, 0.5, 0.1111], ["Ga", 0.6667, 0.8333, 0.1111], ["Ga", 0.5, 0.0, 0.1111], ["Ga", 0.6667, 0.3333, 0.1111], ["Ga", 0.8333, 0.6667, 0.1111], ["Ga", 0.8333, 0.1667, 0.1111], ["N", 0.1667, 0.6667, 0.1248], ["N", 0.3333, 1.0, 0.1248], ["N", 0.1667, 0.1667, 0.1248], ["N", 0.3333, 0.5, 0.1248], ["N", 0.5, 0.8333, 0.1248], ["N", 0.5, 0.3333, 0.1248], ["N", 0.6667, 0.6667, 0.1248], ["N", 0.8333, 1.0, 0.1248], ["N", 0.6667, 0.1667, 0.1248], ["N", 0.8333, 0.5, 0.1248], ["N", 0.0, 0.8333, 0.1248], ["N", 1.0, 0.3333, 0.1248], ["Ga", 0.1667, 0.6667, 0.1666], ["Ga", 0.3333, 1.0, 0.1666], ["Ga", 0.1667, 0.1667, 0.1666], ["Ga", 0.3333, 0.5, 0.1666], ["Ga", 0.5, 0.8333, 0.1666], ["Ga", 0.5, 0.3333, 0.1666], ["Ga", 0.6667, 0.6667, 0.1666], ["Ga", 0.8333, 1.0, 0.1666], ["Ga", 0.6667, 0.1667, 0.1666], ["Ga", 0.8333, 0.5, 0.1666], ["Ga", 0.0, 0.8333, 0.1666], ["Ga", 1.0, 0.3333, 0.1666], ["N", 0.0, 0.5, 0.1803], ["N", 0.1667, 0.8333, 0.1803], ["N", 0.0, 0.0, 0.1803], ["N", 0.1667, 0.3333, 0.1803], ["N", 0.3333, 0.6667, 0.1803], ["N", 0.3333, 0.1667, 0.1803], ["N", 0.5, 0.5, 0.1803], ["N", 0.6667, 0.8333, 0.1803], ["N", 0.5, 0.0, 0.1803], ["N", 0.6667, 0.3333, 0.1803], ["N", 0.8333, 0.6667, 0.1803], ["N", 0.8333, 0.1667, 0.1803], ["Ga", 0.0, 0.5, 0.2222], ["Ga", 0.1667, 0.8333, 0.2222], ["Ga", 0.0, 0.0, 0.2222], ["Ga", 0.1667, 0.3333, 0.2222], ["Ga", 0.3333, 0.6667, 0.2222], ["Ga", 0.3333, 0.1667, 0.2222], ["Ga", 0.5, 0.5, 0.2222], ["Ga", 0.6667, 0.8333, 0.2222], ["Ga", 0.5, 0.0, 0.2222], ["Ga", 0.6667, 0.3333, 0.2222], ["Ga", 0.8333, 0.6667, 0.2222], ["Ga", 0.8333, 0.1667, 0.2222], ["N", 0.1667, 0.6667, 0.2359], ["N", 0.3333, 1.0, 0.2359], ["N", 0.1667, 0.1667, 0.2359], ["N", 0.3333, 0.5, 0.2359], ["N", 0.5, 0.8333, 0.2359], ["N", 0.5, 0.3333, 0.2359], ["N", 0.6667, 0.6667, 0.2359], ["N", 0.8333, 1.0, 0.2359], ["N", 0.6667, 0.1667, 0.2359], ["N", 0.8333, 0.5, 0.2359], ["N", 0.0, 0.8333, 0.2359], ["N", 1.0, 0.3333, 0.2359], ["H", 0.3333, 1.0, 0.2577], ["H", 0.1667, 0.1667, 0.2577], ["H", 0.3333, 0.5, 0.2577], ["H", 0.5, 0.8333, 0.2577], ["H", 0.6667, 0.6667, 0.2577], ["H", 0.6667, 0.1667, 0.2577], ["H", 0.8333, 0.5, 0.2577], ["H", 0.0, 0.8333, 0.2577], ["H", 1.0, 0.3333, 0.2577], ["O", 0.8153, 0.2074, 0.6358], ["O", 0.5148, 0.9961, 0.6377], ["O", 0.6526, 0.2372, 0.8143], ["Zr", 0.5655, 0.3386, 0.7897], ["N", 0.1156, 0.8459, 0.9017], ["O", 0.918, 0.0175, 0.8591], ["O", 0.8038, 0.6113, 0.6397], ["O", 0.8174, 0.8349, 0.9105], ["Si", 0.8395, 0.5044, 0.9501], ["O", 0.2337, 0.3962, 0.7729], ["Zr", 0.1864, 0.632, 0.9374], ["O", 0.5411, 0.7306, 0.8449], ["Si", 0.8526, 0.9501, 0.9372], ["O", 0.1152, 0.2978, 0.9634], ["Si", 0.1771, 0.1374, 0.6517], ["O", 0.8371, 0.6434, 0.9607], ["Si", 0.6072, 0.0739, 0.8199], ["O", 0.1821, 0.8036, 0.9616], ["O", 0.2621, 0.7881, 0.8597], ["Zr", 0.002, 0.9595, 0.8239], ["O", 0.56, 0.8656, 0.6827], ["N", 0.3856, 0.7061, 0.6434], ["O", 0.3041, 0.1204, 0.9595], ["O", 0.535, 0.3776, 0.7478], ["O", 0.042, 0.007, 0.6381], ["O", 0.4891, 0.0193, 0.9611], ["Zr", 0.4668, 0.1168, 0.6667], ["O", 0.1516, 0.9494, 0.8448], ["O", 0.961, 0.767, 0.8024], ["O", 0.054, 0.0581, 0.7867], ["O", 0.6608, 0.96, 0.884], ["O", 0.3676, 0.4185, 0.6947], ["Zr", 0.3648, 0.7808, 0.8223], ["Zr", 0.8448, 0.6659, 0.6973], ["Zr", 0.3284, 0.9741, 0.7687], ["O", 0.8298, 0.4897, 0.8026], ["O", 0.8235, 0.549, 0.7311], ["O", 0.0475, 0.7284, 0.6888], ["Si", 0.1351, 0.8232, 0.8661], ["O", 0.9124, 0.0974, 0.918], ["Zr", 0.1431, 0.3529, 0.6885], ["O", 0.3968, 0.1629, 0.7914], ["O", 0.6763, 0.196, 0.6827], ["O", 0.6901, 0.4667, 0.6835], ["Zr", 0.5335, 0.8343, 0.7546], ["Zr", 0.8842, 0.3319, 0.8151], ["O", 0.2644, 0.0797, 0.7389], ["Si", 0.4949, 0.6155, 0.817], ["O", 0.8495, 0.0827, 0.6808], ["Zr", 0.7552, 0.9106, 0.7024], ["O", 0.1202, 0.8164, 0.7472], ["N", 0.5752, 0.5157, 0.813], ["Si", 0.8232, 0.2087, 0.6698], ["Si", 0.1871, 0.4514, 0.8011], ["O", 0.3378, 0.8034, 0.9169], ["N", 0.3182, 0.5636, 0.8212], ["Zr", 0.8999, 0.7066, 0.9011], ["Zr", 0.2897, 0.9707, 0.9347], ["Zr", 0.1829, 0.6898, 0.6621], ["Zr", 0.1449, 0.9294, 0.7088], ["O", 0.8389, 0.5174, 0.9156], ["Zr", 0.3543, 0.2805, 0.7247], ["O", 0.5272, 0.5049, 0.642], ["Zr", 0.4599, 0.9259, 0.8866], ["Zr", 0.9817, 0.2999, 0.9377], ["N", 0.7227, 0.9991, 0.7398], ["O", 0.8384, 0.2922, 0.7274], ["O", 0.4882, 0.9863, 0.8433], ["O", 0.6861, 0.3627, 0.96], ["O", 0.9194, 0.3377, 0.8553], ["O", 0.9673, 0.3464, 0.6797], ["O", 0.1299, 0.2544, 0.7271], ["O", 0.6223, 0.1942, 0.7549], ["O", 0.1853, 0.1251, 0.6862], ["Si", 0.6559, 0.4767, 0.65], ["O", 0.7085, 0.8874, 0.9561], ["O", 0.9285, 0.8749, 0.7098], ["O", 0.3141, 0.9533, 0.6858], ["O", 0.6843, 0.7066, 0.6864], ["O", 0.5252, 0.9681, 0.793], ["O", 0.0637, 0.5377, 0.6377], ["O", 0.4033, 0.8944, 0.7418], ["O", 0.6731, 0.8719, 0.6349], ["O", 0.7969, 0.183, 0.9626], ["O", 0.9756, 0.9668, 0.9585], ["O", 0.1098, 0.4615, 0.9134], ["Zr", 0.0403, 0.6745, 0.7792], ["O", 0.4778, 0.2347, 0.7006], ["Zr", 0.4641, 0.6262, 0.6844], ["Zr", 0.6344, 0.177, 0.937], ["N", 0.9787, 0.4885, 0.9602], ["O", 0.9747, 0.69, 0.8586], ["O", 0.7879, 0.2347, 0.9075], ["O", 0.1723, 0.2848, 0.6446], ["O", 0.5232, 0.7257, 0.7903], ["Zr", 0.7269, 0.8288, 0.8667], ["Si", 0.5349, 0.8632, 0.6484], ["Si", 0.7525, 0.1621, 0.749], ["O", 0.7949, 0.811, 0.8264], ["O", 0.5141, 0.6993, 0.725], ["O", 0.2019, 0.8332, 0.6359], ["O", 0.6202, 0.3241, 0.6371], ["N", 0.4712, 0.0847, 0.9071], ["N", 0.2335, 0.7978, 0.796], ["Zr", 0.6865, 0.3428, 0.7195], ["O", 0.0728, 0.5051, 0.7925], ["O", 0.7575, 0.1004, 0.831], ["O", 0.7362, 0.6485, 0.8705], ["O", 0.3267, 0.1551, 0.639], ["Zr", 0.846, 0.1522, 0.8755], ["Zr", 0.7911, 0.6235, 0.8284], ["Zr", 0.0513, 0.2133, 0.7684], ["O", 0.8604, 0.2064, 0.7767], ["O", 0.3135, 0.6199, 0.9632], ["O", 0.2432, 0.5608, 0.69], ["O", 0.0632, 0.2951, 0.8121]]}, "structure_after_r2scan": {"lattice_angstrom": [[9.567, 5.524, 0.0], [-9.567, 5.524, 0.0], [0.0, 0.0, 46.761]], "sites_fractional": [["Ga", 0.0073, 0.5036, 0.6006], ["Ga", 0.1699, 0.833, 0.5988], ["Ga", 0.0027, 0.9986, 0.5998], ["Ga", 0.1665, 0.3304, 0.6022], ["Ga", 0.3379, 0.6712, 0.6032], ["Ga", 0.3371, 0.1693, 0.5982], ["Ga", 0.501, 0.5025, 0.6012], ["Ga", 0.6709, 0.8377, 0.5978], ["Ga", 0.501, 0.0008, 0.5968], ["Ga", 0.6664, 0.3302, 0.5986], ["Ga", 0.8335, 0.663, 0.6011], ["Ga", 0.8331, 0.1682, 0.6003], ["N", 0.1736, 0.668, 0.5855], ["N", 0.3356, 0.0036, 0.5853], ["N", 0.1694, 0.1687, 0.5863], ["N", 0.3325, 0.4997, 0.5891], ["N", 0.5004, 0.8336, 0.585], ["N", 0.5009, 0.3372, 0.5856], ["N", 0.6686, 0.6676, 0.5867], ["N", 0.8403, 0.0053, 0.5862], ["N", 0.667, 0.1668, 0.585], ["N", 0.8363, 0.4978, 0.5868], ["N", 0.9983, 0.8294, 0.5869], ["N", 0.0044, 0.334, 0.5874], ["Ga", 0.1682, 0.6666, 0.5446], ["Ga", 0.3334, 0.0003, 0.5439], ["Ga", 0.1669, 0.1676, 0.5446], ["Ga", 0.3328, 0.5002, 0.5458], ["Ga", 0.4989, 0.8323, 0.544], ["Ga", 0.5, 0.3342, 0.5442], ["Ga", 0.6671, 0.6664, 0.5448], ["Ga", 0.8347, 0.0014, 0.5445], ["Ga", 0.667, 0.1669, 0.5438], ["Ga", 0.8345, 0.5001, 0.5449], ["Ga", 0.9993, 0.8323, 0.5448], ["Ga", 0.0012, 0.3338, 0.5453], ["N", 0.0, 0.5, 0.5308], ["N", 0.1667, 0.8333, 0.5308], ["N", 0.0, 0.0, 0.5308], ["N", 0.1667, 0.3333, 0.5308], ["N", 0.3333, 0.6667, 0.5308], ["N", 0.3333, 0.1667, 0.5308], ["N", 0.5, 0.5, 0.5308], ["N", 0.6667, 0.8333, 0.5308], ["N", 0.5, 0.0, 0.5308], ["N", 0.6667, 0.3333, 0.5308], ["N", 0.8333, 0.6667, 0.5308], ["N", 0.8333, 0.1667, 0.5308], ["Ga", 0.0, 0.5, 0.4889], ["Ga", 0.1667, 0.8333, 0.4889], ["Ga", 0.0, 0.0, 0.4889], ["Ga", 0.1667, 0.3333, 0.4889], ["Ga", 0.3333, 0.6667, 0.4889], ["Ga", 0.3333, 0.1667, 0.4889], ["Ga", 0.5, 0.5, 0.4889], ["Ga", 0.6667, 0.8333, 0.4889], ["Ga", 0.5, 0.0, 0.4889], ["Ga", 0.6667, 0.3333, 0.4889], ["Ga", 0.8333, 0.6667, 0.4889], ["Ga", 0.8333, 0.1667, 0.4889], ["N", 0.1667, 0.6667, 0.4752], ["N", 0.3333, 1.0, 0.4752], ["N", 0.1667, 0.1667, 0.4752], ["N", 0.3333, 0.5, 0.4752], ["N", 0.5, 0.8333, 0.4752], ["N", 0.5, 0.3333, 0.4752], ["N", 0.6667, 0.6667, 0.4752], ["N", 0.8333, 1.0, 0.4752], ["N", 0.6667, 0.1667, 0.4752], ["N", 0.8333, 0.5, 0.4752], ["N", 0.0, 0.8333, 0.4752], ["N", 1.0, 0.3333, 0.4752], ["Ga", 0.1667, 0.6667, 0.4334], ["Ga", 0.3333, 1.0, 0.4334], ["Ga", 0.1667, 0.1667, 0.4334], ["Ga", 0.3333, 0.5, 0.4334], ["Ga", 0.5, 0.8333, 0.4334], ["Ga", 0.5, 0.3333, 0.4334], ["Ga", 0.6667, 0.6667, 0.4334], ["Ga", 0.8333, 1.0, 0.4334], ["Ga", 0.6667, 0.1667, 0.4334], ["Ga", 0.8333, 0.5, 0.4334], ["Ga", 0.0, 0.8333, 0.4334], ["Ga", 1.0, 0.3333, 0.4334], ["N", 0.0, 0.5, 0.4197], ["N", 0.1667, 0.8333, 0.4197], ["N", 0.0, 0.0, 0.4197], ["N", 0.1667, 0.3333, 0.4197], ["N", 0.3333, 0.6667, 0.4197], ["N", 0.3333, 0.1667, 0.4197], ["N", 0.5, 0.5, 0.4197], ["N", 0.6667, 0.8333, 0.4197], ["N", 0.5, 0.0, 0.4197], ["N", 0.6667, 0.3333, 0.4197], ["N", 0.8333, 0.6667, 0.4197], ["N", 0.8333, 0.1667, 0.4197], ["Ga", 0.0, 0.5, 0.3779], ["Ga", 0.1667, 0.8333, 0.3779], ["Ga", 0.0, 0.0, 0.3779], ["Ga", 0.1667, 0.3333, 0.3779], ["Ga", 0.3333, 0.6667, 0.3779], ["Ga", 0.3333, 0.1667, 0.3779], ["Ga", 0.5, 0.5, 0.3779], ["Ga", 0.6667, 0.8333, 0.3779], ["Ga", 0.5, 0.0, 0.3779], ["Ga", 0.6667, 0.3333, 0.3779], ["Ga", 0.8333, 0.6667, 0.3779], ["Ga", 0.8333, 0.1667, 0.3779], ["N", 0.1667, 0.6667, 0.3642], ["N", 0.3333, 1.0, 0.3642], ["N", 0.1667, 0.1667, 0.3642], ["N", 0.3333, 0.5, 0.3642], ["N", 0.5, 0.8333, 0.3642], ["N", 0.5, 0.3333, 0.3642], ["N", 0.6667, 0.6667, 0.3642], ["N", 0.8333, 1.0, 0.3642], ["N", 0.6667, 0.1667, 0.3642], ["N", 0.8333, 0.5, 0.3642], ["N", 0.0, 0.8333, 0.3642], ["N", 1.0, 0.3333, 0.3642], ["H", 0.3333, 1.0, 0.3424], ["H", 0.1667, 0.1667, 0.3424], ["H", 0.3333, 0.5, 0.3424], ["H", 0.5, 0.8333, 0.3424], ["H", 0.6667, 0.6667, 0.3424], ["H", 0.6667, 0.1667, 0.3424], ["H", 0.8333, 0.5, 0.3424], ["H", 0.0, 0.8333, 0.3424], ["H", 1.0, 0.3333, 0.3424], ["Ga", 0.9988, 0.4968, 0.0005], ["Ga", 0.1656, 0.8269, 0.0004], ["Ga", 0.9986, 0.9991, 0.9976], ["Ga", 0.1605, 0.327, 0.0008], ["Ga", 0.332, 0.6629, 0.0007], ["Ga", 0.3244, 0.1566, 0.998], ["Ga", 0.4983, 0.5, 0.0061], ["Ga", 0.6718, 0.8444, 0.9954], ["Ga", 0.4952, 0.9984, 0.0002], ["Ga", 0.6672, 0.3345, 0.0016], ["Ga", 0.8359, 0.6686, 0.9995], ["Ga", 0.8285, 0.1679, 0.0011], ["N", 0.1656, 0.662, 0.0148], ["N", 0.3293, 0.9958, 0.0144], ["N", 0.164, 0.1616, 0.0135], ["N", 0.33, 0.4942, 0.0147], ["N", 0.5022, 0.8327, 0.0121], ["N", 0.4954, 0.3294, 0.0122], ["N", 0.6668, 0.6714, 0.0114], ["N", 0.8342, 0.0023, 0.0132], ["N", 0.6606, 0.1663, 0.0147], ["N", 0.8314, 0.5008, 0.0146], ["N", 0.0003, 0.8333, 0.013], ["N", 0.9965, 0.3317, 0.0151], ["Ga", 0.1661, 0.6662, 0.0558], ["Ga", 0.3327, 0.9993, 0.0554], ["Ga", 0.1658, 0.1651, 0.0549], ["Ga", 0.331, 0.499, 0.0564], ["Ga", 0.5013, 0.8338, 0.0545], ["Ga", 0.4987, 0.3305, 0.0556], ["Ga", 0.6689, 0.67, 0.0551], ["Ga", 0.8341, 0.0005, 0.0547], ["Ga", 0.666, 0.1662, 0.0559], ["Ga", 0.8339, 0.5005, 0.0558], ["Ga", 0.0009, 0.8343, 0.0548], ["Ga", 0.9993, 0.3333, 0.0559], ["N", 0.0, 0.5, 0.0692], ["N", 0.1667, 0.8333, 0.0692], ["N", 0.0, 0.0, 0.0692], ["N", 0.1667, 0.3333, 0.0692], ["N", 0.3333, 0.6667, 0.0692], ["N", 0.3333, 0.1667, 0.0692], ["N", 0.5, 0.5, 0.0692], ["N", 0.6667, 0.8333, 0.0692], ["N", 0.5, 0.0, 0.0692], ["N", 0.6667, 0.3333, 0.0692], ["N", 0.8333, 0.6667, 0.0692], ["N", 0.8333, 0.1667, 0.0692], ["Ga", 0.0, 0.5, 0.1111], ["Ga", 0.1667, 0.8333, 0.1111], ["Ga", 0.0, 0.0, 0.1111], ["Ga", 0.1667, 0.3333, 0.1111], ["Ga", 0.3333, 0.6667, 0.1111], ["Ga", 0.3333, 0.1667, 0.1111], ["Ga", 0.5, 0.5, 0.1111], ["Ga", 0.6667, 0.8333, 0.1111], ["Ga", 0.5, 0.0, 0.1111], ["Ga", 0.6667, 0.3333, 0.1111], ["Ga", 0.8333, 0.6667, 0.1111], ["Ga", 0.8333, 0.1667, 0.1111], ["N", 0.1667, 0.6667, 0.1248], ["N", 0.3333, 1.0, 0.1248], ["N", 0.1667, 0.1667, 0.1248], ["N", 0.3333, 0.5, 0.1248], ["N", 0.5, 0.8333, 0.1248], ["N", 0.5, 0.3333, 0.1248], ["N", 0.6667, 0.6667, 0.1248], ["N", 0.8333, 1.0, 0.1248], ["N", 0.6667, 0.1667, 0.1248], ["N", 0.8333, 0.5, 0.1248], ["N", 0.0, 0.8333, 0.1248], ["N", 1.0, 0.3333, 0.1248], ["Ga", 0.1667, 0.6667, 0.1666], ["Ga", 0.3333, 1.0, 0.1666], ["Ga", 0.1667, 0.1667, 0.1666], ["Ga", 0.3333, 0.5, 0.1666], ["Ga", 0.5, 0.8333, 0.1666], ["Ga", 0.5, 0.3333, 0.1666], ["Ga", 0.6667, 0.6667, 0.1666], ["Ga", 0.8333, 1.0, 0.1666], ["Ga", 0.6667, 0.1667, 0.1666], ["Ga", 0.8333, 0.5, 0.1666], ["Ga", 0.0, 0.8333, 0.1666], ["Ga", 1.0, 0.3333, 0.1666], ["N", 0.0, 0.5, 0.1803], ["N", 0.1667, 0.8333, 0.1803], ["N", 0.0, 0.0, 0.1803], ["N", 0.1667, 0.3333, 0.1803], ["N", 0.3333, 0.6667, 0.1803], ["N", 0.3333, 0.1667, 0.1803], ["N", 0.5, 0.5, 0.1803], ["N", 0.6667, 0.8333, 0.1803], ["N", 0.5, 0.0, 0.1803], ["N", 0.6667, 0.3333, 0.1803], ["N", 0.8333, 0.6667, 0.1803], ["N", 0.8333, 0.1667, 0.1803], ["Ga", 0.0, 0.5, 0.2222], ["Ga", 0.1667, 0.8333, 0.2222], ["Ga", 0.0, 0.0, 0.2222], ["Ga", 0.1667, 0.3333, 0.2222], ["Ga", 0.3333, 0.6667, 0.2222], ["Ga", 0.3333, 0.1667, 0.2222], ["Ga", 0.5, 0.5, 0.2222], ["Ga", 0.6667, 0.8333, 0.2222], ["Ga", 0.5, 0.0, 0.2222], ["Ga", 0.6667, 0.3333, 0.2222], ["Ga", 0.8333, 0.6667, 0.2222], ["Ga", 0.8333, 0.1667, 0.2222], ["N", 0.1667, 0.6667, 0.2359], ["N", 0.3333, 1.0, 0.2359], ["N", 0.1667, 0.1667, 0.2359], ["N", 0.3333, 0.5, 0.2359], ["N", 0.5, 0.8333, 0.2359], ["N", 0.5, 0.3333, 0.2359], ["N", 0.6667, 0.6667, 0.2359], ["N", 0.8333, 1.0, 0.2359], ["N", 0.6667, 0.1667, 0.2359], ["N", 0.8333, 0.5, 0.2359], ["N", 0.0, 0.8333, 0.2359], ["N", 1.0, 0.3333, 0.2359], ["H", 0.3333, 1.0, 0.2577], ["H", 0.1667, 0.1667, 0.2577], ["H", 0.3333, 0.5, 0.2577], ["H", 0.5, 0.8333, 0.2577], ["H", 0.6667, 0.6667, 0.2577], ["H", 0.6667, 0.1667, 0.2577], ["H", 0.8333, 0.5, 0.2577], ["H", 0.0, 0.8333, 0.2577], ["H", 1.0, 0.3333, 0.2577], ["O", 0.8113, 0.2065, 0.6365], ["O", 0.5085, 0.9993, 0.6378], ["O", 0.6448, 0.2432, 0.8152], ["Zr", 0.5577, 0.3446, 0.7905], ["N", 0.1112, 0.8488, 0.9027], ["O", 0.9118, 0.0205, 0.8602], ["O", 0.8, 0.6154, 0.6401], ["O", 0.8139, 0.8349, 0.9115], ["Si", 0.8404, 0.5029, 0.9498], ["O", 0.2252, 0.404, 0.7737], ["Zr", 0.1879, 0.6311, 0.9375], ["O", 0.5335, 0.7292, 0.8474], ["Si", 0.8515, 0.951, 0.9378], ["O", 0.1169, 0.297, 0.9636], ["Si", 0.174, 0.143, 0.6519], ["O", 0.8381, 0.6422, 0.9605], ["Si", 0.6003, 0.0804, 0.8206], ["O", 0.1817, 0.8022, 0.9618], ["O", 0.2561, 0.7942, 0.8601], ["Zr", 0.9963, 0.9657, 0.8248], ["O", 0.5517, 0.8709, 0.6829], ["N", 0.3799, 0.7084, 0.6438], ["O", 0.3021, 0.1194, 0.9599], ["O", 0.5277, 0.3833, 0.7484], ["O", 0.0395, 0.0115, 0.6384], ["O", 0.49, 0.0191, 0.9615], ["Zr", 0.4628, 0.1212, 0.6674], ["O", 0.1458, 0.957, 0.8462], ["O", 0.9551, 0.7739, 0.8034], ["O", 0.0459, 0.0657, 0.7877], ["O", 0.6576, 0.9641, 0.8852], ["O", 0.3639, 0.4267, 0.6956], ["Zr", 0.3574, 0.7873, 0.8224], ["Zr", 0.8379, 0.6705, 0.6961], ["Zr", 0.3213, 0.9822, 0.7691], ["O", 0.8204, 0.4952, 0.8032], ["O", 0.8154, 0.556, 0.7304], ["O", 0.0428, 0.7346, 0.6891], ["Si", 0.1305, 0.8299, 0.8669], ["O", 0.9107, 0.0974, 0.9187], ["Zr", 0.1385, 0.3559, 0.6889], ["O", 0.3881, 0.1699, 0.792], ["O", 0.6713, 0.201, 0.6831], ["O", 0.6822, 0.4704, 0.6835], ["Zr", 0.5272, 0.8429, 0.7563], ["Zr", 0.8764, 0.3386, 0.8158], ["O", 0.2564, 0.0854, 0.7391], ["Si", 0.4867, 0.6203, 0.8186], ["O", 0.8386, 0.0828, 0.6826], ["Zr", 0.7432, 0.9103, 0.7042], ["O", 0.1138, 0.8237, 0.7477], ["N", 0.5691, 0.5224, 0.814], ["Si", 0.817, 0.2101, 0.6706], ["Si", 0.179, 0.4582, 0.8021], ["O", 0.3354, 0.8031, 0.9171], ["N", 0.3101, 0.5697, 0.8223], ["Zr", 0.8948, 0.7057, 0.9019], ["Zr", 0.2856, 0.9701, 0.9347], ["Zr", 0.1739, 0.6902, 0.6626], ["Zr", 0.1363, 0.9342, 0.7092], ["O", 0.8389, 0.5157, 0.9154], ["Zr", 0.3487, 0.2861, 0.7252], ["O", 0.5225, 0.505, 0.6414], ["Zr", 0.4555, 0.9264, 0.8865], ["Zr", 0.9842, 0.2995, 0.9378], ["N", 0.7148, 0.006, 0.7412], ["O", 0.8299, 0.2992, 0.728], ["O", 0.4822, 0.9925, 0.8441], ["O", 0.6871, 0.3617, 0.9601], ["O", 0.9107, 0.3422, 0.8561], ["O", 0.9618, 0.3473, 0.6804], ["O", 0.1256, 0.2621, 0.7277], ["O", 0.6152, 0.2022, 0.7559], ["O", 0.179, 0.1336, 0.6864], ["Si", 0.6514, 0.4788, 0.6499], ["O", 0.7077, 0.8878, 0.9569], ["O", 0.9199, 0.8778, 0.7099], ["O", 0.3082, 0.9619, 0.6867], ["O", 0.675, 0.7094, 0.6864], ["O", 0.5167, 0.9752, 0.7938], ["O", 0.0547, 0.5384, 0.6383], ["O", 0.4, 0.9046, 0.7425], ["O", 0.6668, 0.8746, 0.6354], ["O", 0.7985, 0.1833, 0.9629], ["O", 0.9748, 0.9664, 0.9589], ["O", 0.1138, 0.4602, 0.9137], ["Zr", 0.0333, 0.682, 0.7797], ["O", 0.4714, 0.24, 0.7009], ["Zr", 0.457, 0.6333, 0.6853], ["Zr", 0.6343, 0.1755, 0.9372], ["N", 0.98, 0.4881, 0.9601], ["O", 0.9711, 0.6969, 0.8595], ["O", 0.7902, 0.2386, 0.9086], ["O", 0.1691, 0.2896, 0.6445], ["O", 0.5172, 0.736, 0.7927], ["Zr", 0.7203, 0.829, 0.8683], ["Si", 0.5286, 0.8665, 0.6485], ["Si", 0.7451, 0.1698, 0.7499], ["O", 0.7886, 0.8148, 0.8281], ["O", 0.5196, 0.717, 0.7256], ["O", 0.1953, 0.835, 0.6365], ["O", 0.6196, 0.3272, 0.6372], ["N", 0.4683, 0.0849, 0.9077], ["N", 0.2268, 0.8055, 0.7965], ["Zr", 0.6792, 0.35, 0.7201], ["O", 0.0646, 0.5125, 0.7939], ["O", 0.7505, 0.1059, 0.8316], ["O", 0.7308, 0.6486, 0.8717], ["O", 0.3238, 0.1601, 0.6394], ["Zr", 0.8424, 0.1559, 0.8754], ["Zr", 0.7845, 0.6279, 0.8294], ["Zr", 0.0434, 0.2201, 0.7688], ["O", 0.8536, 0.2156, 0.7774], ["O", 0.3145, 0.6184, 0.9633], ["O", 0.2358, 0.5649, 0.6908], ["O", 0.0545, 0.3017, 0.8128]]}, "definitions": "The barrier for holes is the channel's valence edge less the insulator's, and that for electrons is the insulator's conduction edge less the channel's. By our own rule, the glass's valence edge passes over one filled level for every 20 anions, which in oxides usually puts it 0.2 to 0.7 eV under the highest, and with nitrogen can put it further. Its conduction edge passes over up to as many empty levels that are spread over fewer than ten atoms.", "run_times": ["r²SCAN and HSE06 on the channel's crystal (4 atoms): 11 s on 16 vCPUs (Intel Xeon).", "melt, quench and vibrations of the glass with PET-MAD, 6 runs (105 atoms): 953 to 1,936 s each on 4 vCPUs (AMD EPYC, Intel Xeon).", "r²SCAN relaxation of the glass in the DFT code, 6 runs (105 atoms): 197 to 907 s each on 16 vCPUs (AMD EPYC, Intel Xeon).", "levels of the glass in the DFT code, once with HSE06 and twice with dielectric-dependent PBE0, 6 runs (105 atoms): 199 to 550 s each on 16 vCPUs (AMD EPYC, Intel Xeon).", "melt and quench of the insulator on the channel with PET-MAD, 10 runs (284 atoms): 659 to 1,683 s each on 16 vCPUs (AMD EPYC, Intel Xeon).", "r²SCAN relaxation of the stack in the DFT code, 10 runs (374 atoms): 329 to 1,297 s each on 16 vCPUs (Intel Xeon)."]}